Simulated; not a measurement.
{"formula": "BaAuAl", "space_group": "P4/nmm", "property": "plasma frequency and Fermi velocity", "method": {"name": "r²SCAN", "program": "The DFT code and BoltzTraP2 26.3.1", "known_error": "In our tests on 28 metals, its plasma frequencies missed the measured ones by 13% in the median and were mostly too high, most of all in the magnets Fe and FeSn, at 1.7 and 2.6 times the measured."}, "notes": ["BoltzTraP2 interpolated the bands from 792 irreducible k-points. The sums over the Fermi surface are at 300 K, without spin–orbit coupling. The plasma frequency is Drude's, unscreened. All electrons are taken to have one mean free path λ, which isn't calculated. Correlations that make electrons heavier are left out."], "caution": "The crystal's structure or ground state is in some doubt; see the notes after the results.", "structure": {"origin_choice": 2, "cell": {"a": 4.487, "c": 8.354}, "sites": [["Ba", "2c", 0.25, 0.25, 0.3271], ["Au", "2c", 0.25, 0.25, 0.8366], ["Al", "2a", 0.75, 0.25, 0]], "relaxed_in": "r²SCAN", "starting_structure": "a calculated one from the Alexandria database"}, "values": {"plasma_frequency_eV": 4.3, "rms_fermi_velocity_1e5_m_per_s": 6.05, "resistivity_times_mean_free_path_1e-16_ohm_m2": 16.6, "lowest_plasma_frequency_eV": 1.46, "highest_plasma_frequency_eV": 5.16, "resistivity_times_mean_free_path_along_best_axis_1e-16_ohm_m2": 11.6, "resistivity_times_mean_free_path_along_worst_axis_1e-16_ohm_m2": 129}, "ground_state": {"method": "r²SCAN", "program": "dft", "energy_above_hull_meV_per_atom": 84, "magnetic_order": "none"}, "notes_on_the_results": {"notes": ["The plasma frequency is 5.16 eV in the ab plane and 1.46 along c, with a root mean square of 4.30. On their own k-mesh, these sums have 0.54 states per eV and atom at the Fermi level.", "The resistivity times λ is 11.6 × 10⁻¹⁶ Ω m² in the ab plane and 129 along c, with a harmonic mean of 16.6.", "The remaining notes are on the crystal's structure and ground state.", "The crystal lies 84 meV per atom above another structure of this formula, one from OQMD in space group P2_13."]}, "run_times": {"this_property": ["r²SCAN single point with band energies, 2 runs (6 atoms, 294 k-points): 10 s (bands at 56 k-points) and 11 s (bands at 126 k-points) on 4 vCPUs (Intel Xeon).", "r²SCAN single point with band energies, 5 runs (6 atoms, 294 k-points): from 5 s (bands at 320 k-points) to 16 s (bands at 792 k-points) on 16 vCPUs, summing to 43 s.", "BoltzTraP2, band interpolation and Boltzmann transport, 4 runs (6 atoms, 5 bands): from 4 s (56 irreducible k-points) to 9 s (792 irreducible k-points) on 4 vCPUs (Intel Xeon), summing to 22 s.", "Together these used 14 vCPU-minutes."]}}